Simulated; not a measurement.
{"formula": "TaMoN", "space_group": "P4/nmm", "property": "surface energy and work function", "of": {"face": "(1 0 0)", "termination": "TaMoN, with TaMoN at 1.54 Å beneath it as cut"}, "method": {"name": "r²SCAN on a slab", "program": "dft", "known_error": "In our r²SCAN tests, work functions were 0.2 eV too low on average and up to 0.7 (37 faces of 16 crystals), and five elements' mean surface energies within 21% of measurement; compounds' are untested."}, "notes": ["The surface stress is rough: in our test on one face of a metal, it went from 0.8 to 1.9 N/m with the mesh and the thickness.", "The slab is bare and stoichiometric. A learned potential (PET-OMat) chose its cut and starting positions, from which r²SCAN relaxed it. A reconstruction may have been missed, and no other thickness was tried.", "The values leave out spin–orbit coupling."], "values": {"surface_energy_J_per_m2": 3.39, "work_function_eV": 3.84, "tensile_surface_stress_averaged_over_directions_N_per_m": 2.0, "outer_atoms_move_out_from_slab_middle_A": {"Ta": -0.19, "Mo": -0.05, "N": -0.03}}, "structure": {"origin_choice": 2, "cell": {"a": 3.077, "c": 7.814}, "sites": [["Ta", "2c", 0.25, 0.25, 0.1664], ["Mo", "2c", 0.25, 0.25, 0.597], ["N", "2c", 0.25, 0.25, 0.8768]], "relaxed_in": "r²SCAN", "starting_structure": "a measured one from the Crystallography Open Database", "slab": {"atoms": 30, "thickness_A": 15.4, "surface_cell": {"a": 3.08, "b": 7.81, "gamma": 90.0}}}, "ground_state": {"method": "r²SCAN", "program": "dft", "energy_above_hull_meV_per_atom": 19, "magnetic_order": "none"}, "notes_on_the_results": {"notes": ["The cut breaks 16.6 Mo–Mo (2.65 to 3.08 Å), 16.6 Ta–Mo (2.86 Å), 16.6 Ta–N (2.20 Å) and 16.6 Ta–Ta (3.08 to 3.39 Å) bonds per nm², for the two new faces together.", "Another cut of this face gives 3.25 J/m²."]}, "run_times": {"this_property": ["The learned potential PET-OMat, screening and relaxations of candidate slabs, 3 runs (at most 112 atoms): from 27 s (1 face) to 68 s (13 faces) on 16 vCPUs (Intel Xeon), summing to 2.1 min.", "r²SCAN relaxation in a fixed cell, 5 runs (cell with vacuum): from 14 s (12 atoms, 144 k-points, 5 steps) to 20 min (60 atoms, 30 k-points, 9 steps) on 16 vCPUs (AMD EPYC), summing to 24 min.", "r²SCAN single point, 4 runs: from 7 s (6 atoms, 2,916 k-points) to 21 s (6 atoms, 2,898 k-points) on 4 vCPUs (AMD EPYC), summing to 52 s.", "r²SCAN single point, 5 runs: from 10 s (12 atoms, 1,386 k-points) to 1.9 min (60 atoms, 63 k-points, cell with vacuum) on 16 vCPUs (AMD EPYC), summing to 3.9 min.", "Together these used 8.1 vCPU-hours.", "These runs were for 5 cuts of its faces together."]}}